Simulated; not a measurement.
{"formula": "Hf5Sn3", "space_group": "P6_3/mcm", "property": "relaxed structure and ground state", "method": {"name": "r²SCAN0", "program": "dft", "in_general": "The crystal is relaxed with density functional theory in a plane-wave PAW code, using r²SCAN0, a hybrid of r²SCAN with a quarter of exact exchange, with spin. DFT starts from a learned potential's guess (PET-MAD or PET-OMat) where that lies near the starting structure, and from the starting structure too where the guess goes far. A few collinear magnetic orders are tried wherever a moment survives, and the relaxation keeps the starting symmetry unless such an order lowers it. All this is at 0 K, for perfectly ordered crystals, without zero-point energy, spin–orbit coupling, a Hubbard U or long-range dispersion forces. Here r²SCAN relaxes each crystal first and searches its magnetic orders. r²SCAN0 then relaxes it again on a coarser k-mesh, and its energy is corrected to the usual mesh by the change that r²SCAN shows between the two. In HSE06, where we tested it, that leaves an error of about 2 meV per atom in an insulator, and up to 20 in a metal. Where both functionals give a crystal no moments and a gap of over 0.15 eV, and r²SCAN shows that the coarser mesh displaces its structure, that is corrected in the same way."}, "notes": ["r²SCAN0 began from r²SCAN's result, and ran on a coarser k-mesh. Its energy is corrected to the usual mesh by the change that r²SCAN shows between the two, which in a metal leaves it uncertain by 5 to 20 meV per atom."], "values": {"volume_Å3_per_atom": 21.7, "density_g_per_cm3": 11.94, "formation_energy_eV_per_atom": -0.501, "band_gap_eV": 0.0, "magnetic_order": "none"}, "structure": {"cell": {"a": 8.391, "c": 5.694}, "sites": [["Hf", "4d", "1/3", "2/3", 0], ["Hf", "6g", 0.2468, 0, 0.25], ["Sn", "6g", 0.6073, 0, 0.25]], "relaxed_in": "r²SCAN0", "starting_structure": "a measured one from the Crystallography Open Database", "before_relaxation": {"space_group": "P6_3/mcm", "cell": {"a": 8.376, "c": 5.737}, "sites": [["Hf", "4d", "1/3", "2/3", 0], ["Hf", "6g", 0.24, 0, 0.25], ["Sn", "6g", 0.615, 0, 0.25]]}}, "measured": ["Measured at an unlisted temperature: a = 8.376 Å and c = 5.737 Å (Monatshefte für Chemie 91, 1174, 1960; COD 1523285). The relaxed volume is 0.4% smaller. In the measured cell, the relaxed fractional coordinates put every atom within 0.07 Å of its measured place."], "notes_on_the_results": {"notes": ["Relaxed Hf₅Sn₃: space group P6_3/mcm, 16 atoms in the primitive cell, 21.70 Å³ per atom, 11.94 g/cm³", "Neighbours: Hf1 has 8 Hf (2 at 2.85 and 6 at 3.52 Å) and 6 Sn at 2.95 Å. Hf2 has 5 Sn (2 at 2.88, 1 at 3.02 and 2 at 3.10 Å) and 10 Hf (8 at 3.52 and 2 at 3.59 Å). Sn has 9 Hf at 2.88 to 3.10 Å and 2 Sn at 3.37 Å.", "Formation energy: −0.501 eV per atom, from hcp Hf (space group P6_3/mmc) and grey Sn (space group Fd-3m).", "Magnetism: no moments. No lower state with moments came from a search in r²SCAN.", "r²SCAN had relaxed the crystal to 21.82 Å³ per atom.", "Band gap (r²SCAN0): none, so it is a metal."]}, "run_times": {"this_calculation": ["r²SCAN single point, 7 runs (16 atoms): from 15 s (45 k-points) to 45 s (324 k-points) on 4 vCPUs, summing to 3.4 min.", "r²SCAN relaxation (16 atoms, 175 k-points, 4 steps): 16 s on 16 vCPUs (AMD EPYC).", "r²SCAN0 relaxation (16 atoms, 45 k-points, 4 steps): 4.9 min on 32 vCPUs (AMD EPYC).", "Together these used 2.9 vCPU-hours."]}}